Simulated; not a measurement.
{"subject": "Diffusion of Mg along the Σ5 (310)[001] symmetric tilt boundary of W (bcc)", "series": ["Solutes and the host's own atoms diffusing along the Σ5 (310)[001] symmetric tilt boundary of W (bcc), in which the moving element changes", "Diffusion of Mg along grain boundaries of W (bcc), in which the boundary changes", "Diffusion of Mg along the Σ5 (310)[001] symmetric tilt boundary of metals, in which the host changes"], "method": "Plane-wave PAW r²SCAN in our DFT code, at a cutoff of 330 eV, with no spin–orbit coupling, zero-point energy, tunnelling or entropy. The periodic cell has 130 sites and one defect, 9.4 Å from its images. Its size is fixed, as are the atoms at its second boundary, 13.3 Å away. The perfect crystal's cell has 128 sites, and meshes that are about as dense. A learned potential proposed the defect's forms and the hops between them, some of several atoms at once, within about 4.5 Å of the boundary. An optimiser of ours then relaxed on r²SCAN's forces the forms that might be lowest, and the forms and saddles of the lowest routes, aiming at 0.03 eV/Å, on 5 k-points and with a Gaussian smearing of 0.25 eV. Those runs had no spin. It passed by those of the host's hops that the potential, corrected by the case's DFT results, put about 0.3 eV or more under their route's top. Hops in which atoms pass from site to site in a ring round the cell were left out. Each relaxed hop was traced from end to end, in steps that move no atom by more than about 1 Å, so a short one may have no points but its ends and its top. No frequencies were calculated. Each energy is a single point on 26 k-points, with a search for lower electronic states, extrapolated from a smearing of 0.15 eV. There the program solves a few k-points and interpolates to the rest, and the search's trials take a coarser mesh. The other methods are such single points on r²SCAN's deciding structures, on 26 k-points, scaled to their own volume of W: PBEsol (330 eV, lengths × 0.9952) and RPBE (330 eV, lengths × 1.0091). Lengths, charges and moments are r²SCAN's. A route is a chain of hops that carries Mg on without end, at least partly along the named direction, and its migration barrier is its highest point over that defect's lowest form. A guest and its vacancy or extra atom travel together, within about half the cell's width, so routes on which they part are left out. Each activation energy counts from the lowest state in its own cell, so where the boundary binds the mover it can have a higher one than the crystal and still carry more. An activation energy adds the cost of forming that defect from the lowest state of Mg in the same cell, with the host's atoms taken from or given to the perfect crystal.", "known_errors": "In random cases without a gap, a second search, twice as hard and on another potential, changed the easiest direction's value by 0.03 eV on average (2% of the mean value), and by over 0.1 eV in 4 of 32, and the other direction's by 0.02 eV on average (1% of the mean value), and by over 0.1 eV in 3 of 32. In tests, mostly of metals' grain boundaries, a new search in a cell of about twice the area changed the easiest direction's value by 0.15 eV on average (8% of the mean value), and by over 0.1 eV in 7 of 12, and the other direction's by 0.13 eV on average (6% of the mean value), and by over 0.1 eV in 3 of 11. One ordered boundary or interface at 0 K isn't a real one, which is more disordered and has many routes.", "lab_check": "This sort missed its lab check, of activation energies in metals. Differences between guests in one metal were off by 0.41 eV, or 148% of their measured size. Differences between metals' self-diffusion were off by 0.50 eV, or 54% of their measured size. Most guests' measurements are of the triple product, which includes segregation, and were compared with the route's top over the guest in the perfect crystal. The median of three of our higher-energy boundaries stood for a polycrystal. Each was taken in its easiest direction, though a real polycrystal needs the harder ones too.", "clean_boundary": {"method": "r²SCAN", "crystal": "bcc", "sigma": 5, "disorientation_deg": 36.87, "energy_J_m2": 2.387, "excess_volume_A": 0.31, "work_of_separation_J_m2": 5.77, "roomiest_hole_radius_A": 2.23, "roomiest_hole_radius_in_the_bulk_A": 1.77, "repeat_in_coincidence_cells": 1, "found_by": "A search of 2,115 trials on interatomic potentials, ranked by the learned PET-MAD, varied the grains' slide, the boundary's number of atoms and its repeat, at the crystal's composition. r²SCAN relaxed the lowest candidates, and this is the lowest of those that ended soundly, or the simplest that ties with it."}, "in_the_perfect_crystal": [{"defect": "Mg on a site", "searched": {"PET-MAD": {"starts": 5, "forms": 1}, "r²SCAN": {"forms": 1}}, "forms": [{"form": "A", "Mg": {"neighbours_A": {"W": [2.78, 2.78, 2.78, 2.78, 2.78, 2.78, 2.78, 2.78, 3.14, 3.14, 3.14, 3.14, 3.14, 3.14]}, "next_atom_beyond_those_A": 4.49, "Voronoi_volume_A3": 16.3, "from_the_nearest_W_site_A": 0.0, "Bader_charge_e": 1.59}, "over_the_lowest_form_eV": {"r²SCAN": 0.0}}], "lowest_form_over_the_lowest_state_of_Mg_here_eV": {"r²SCAN": 0.0, "PBEsol": 0.0, "RPBE": 0.0}}, {"defect": "Mg in place of W, with one W vacancy", "searched": {"PET-MAD": {"starts": 25, "forms": 6, "paths": 14}, "r²SCAN": {"forms": 2, "paths": 2}}, "forms": [{"form": "A", "Mg": {"neighbours_A": {"W": [2.75, 2.75, 2.75, 2.83, 2.83, 2.83, 2.95, 3.03, 3.03, 3.03, 3.26, 3.26, 3.26]}, "next_atom_beyond_those_A": 4.28, "Voronoi_volume_A3": 18.3, "from_the_nearest_W_site_A": 0.2, "Bader_charge_e": 1.58}, "emptiest_W_site_before_it_was_emptied": {"neighbours_A": {"W": [2.74, 2.74, 2.74, 2.74, 2.74, 2.74, 2.74, 2.74, 3.17, 3.17, 3.17, 3.17, 3.17, 3.17]}, "next_atom_beyond_those_A": 4.48, "Voronoi_volume_A3": 15.9}, "nearest_atom_to_that_site_now_A": 2.54, "Mg_to_that_A": 2.54, "over_the_lowest_form_eV": {"r²SCAN": 0.0}}, {"form": "B", "Mg": {"neighbours_A": {"W": [2.78, 2.78, 2.79, 2.79, 2.79, 2.79, 2.79, 2.79, 3.13, 3.13, 3.13, 3.14, 3.15, 3.15]}, "next_atom_beyond_those_A": 4.47, "Voronoi_volume_A3": 16.3, "from_the_nearest_W_site_A": 0.01, "Bader_charge_e": 1.59}, "emptiest_W_site_before_it_was_emptied": {"neighbours_A": {"W": [2.74, 2.74, 2.74, 2.74, 2.74, 2.74, 2.74, 2.74, 3.17, 3.17, 3.17, 3.17, 3.17, 3.17]}, "next_atom_beyond_those_A": 4.48, "Voronoi_volume_A3": 15.9}, "nearest_atom_to_that_site_now_A": 2.69, "Mg_to_that_A": 4.47, "over_the_lowest_form_eV": {"r²SCAN": 0.24}}], "lowest_form_over_the_lowest_state_of_Mg_here_eV": {"r²SCAN": 3.39, "PBEsol": 3.26, "RPBE": 3.03}, "main_hops": [{"hop": 1, "between_forms": ["A", "A"], "atoms_that_move_A": [["Mg", 2.34]], "Mg_at_the_top": {"neighbours_A": {"W": [2.7, 2.7, 2.7, 2.7, 2.7, 2.7]}, "next_atom_beyond_those_A": 3.4, "Voronoi_volume_A3": 19.9, "Bader_charge_e": 1.56}, "top_over_its_two_ends_eV": {"r²SCAN": [0.68, 0.68]}, "top_over_the_lowest_form_eV": {"r²SCAN": 0.68}}, {"hop": 2, "between_forms": ["A", "B"], "atoms_that_move_A": [["W", 2.66]], "W_at_the_top": {"neighbours_A": {"W": [2.67, 2.67, 2.67, 2.69, 2.69, 2.7]}, "next_atom_beyond_those_A": 3.22, "Voronoi_volume_A3": 19.4, "Bader_charge_e": 0.03}, "top_over_its_two_ends_eV": {"r²SCAN": [1.93, 1.68]}, "top_over_the_lowest_form_eV": {"r²SCAN": 1.93}}], "lowest_route_in_any_direction": {"hops_in_a_repeat": 7, "repeat_A": 2.74, "highest_hop": 2, "migration_barrier_eV": {"r²SCAN": 1.93, "PBEsol": 1.78, "RPBE": 1.7}}}, {"defect": "Mg as an interstitial, or on a site beside an interstitial W atom", "not_calculated": "The learned potential put this defect's forms, and any routes that it found, over 1 eV above another's."}], "at_the_boundary": [{"defect": "Mg on a site", "searched": {"PET-MAD": {"starts": 21, "forms": 5}, "r²SCAN": {"forms": 2}}, "forms": [{"form": "A", "Mg": {"height_A": 1.21, "neighbours_A": {"W": [2.61, 2.71, 2.73, 2.77, 2.78, 2.79]}, "next_atom_beyond_those_A": 3.09, "Voronoi_volume_A3": 17.5, "from_the_nearest_W_site_A": 0.03, "Bader_charge_e": 1.56}, "over_the_lowest_form_eV": {"r²SCAN": 0.0}}, {"form": "B", "Mg": {"height_A": 0.0, "neighbours_A": {"W": [2.71, 2.72, 2.79, 2.79, 3.02, 3.02, 3.15, 3.15, 3.15, 3.15, 3.16, 3.16, 3.36, 3.36]}, "next_atom_beyond_those_A": 4.17, "Voronoi_volume_A3": 18.6, "from_the_nearest_W_site_A": 0.08, "Bader_charge_e": 1.57}, "over_the_lowest_form_eV": {"r²SCAN": 0.05}}], "lowest_form_over_the_lowest_state_of_Mg_here_eV": {"r²SCAN": 0.0, "PBEsol": 0.0, "RPBE": 0.0}}, {"defect": "Mg in place of W, with one W vacancy", "searched": {"PET-MAD": {"starts": 165, "forms": 176, "paths": 857}, "r²SCAN": {"forms": 20, "paths": 9, "further_tops_looked_at": 11}}, "forms": [{"form": "A", "Mg": {"height_A": 0.04, "neighbours_A": {"W": [2.96, 2.97, 2.98, 3.12, 3.15, 3.19, 3.19, 3.25, 3.32, 3.54, 3.61, 3.62, 3.69]}, "next_atom_beyond_those_A": 3.72, "Voronoi_volume_A3": 23.6, "from_the_nearest_W_site_A": 1.25, "Bader_charge_e": 1.58}, "emptiest_W_site_before_it_was_emptied": {"height_A": 1.23, "neighbours_A": {"W": [2.57, 2.66, 2.67, 2.67, 2.74, 2.76]}, "next_atom_beyond_those_A": 3.08, "Voronoi_volume_A3": 16.9}, "nearest_atom_to_that_site_now_A": 1.34, "Mg_to_that_A": 1.34, "over_the_lowest_form_eV": {"r²SCAN": 0.0}}, {"form": "B", "Mg": {"height_A": 1.24, "neighbours_A": {"W": [2.59, 2.69, 2.74, 2.75, 2.8, 2.83, 3.04, 3.06, 3.08, 3.15, 3.26]}, "next_atom_beyond_those_A": 3.44, "Voronoi_volume_A3": 17.8, "from_the_nearest_W_site_A": 0.06, "Bader_charge_e": 1.54}, "emptiest_W_site_before_it_was_emptied": {"height_A": 1.23, "neighbours_A": {"W": [2.57, 2.66, 2.67, 2.67, 2.74, 2.76]}, "next_atom_beyond_those_A": 3.08, "Voronoi_volume_A3": 16.9}, "nearest_atom_to_that_site_now_A": 2.31, "Mg_to_that_A": 3.22, "over_the_lowest_form_eV": {"r²SCAN": 1.35}}, {"form": "C", "Mg": {"height_A": 1.23, "neighbours_A": {"W": [2.6, 2.69, 2.73, 2.76, 2.77, 2.79, 3.04, 3.06, 3.08, 3.17, 3.26]}, "next_atom_beyond_those_A": 3.53, "Voronoi_volume_A3": 17.9, "from_the_nearest_W_site_A": 0.08, "Bader_charge_e": 1.54}, "emptiest_W_site_before_it_was_emptied": {"height_A": 1.23, "neighbours_A": {"W": [2.57, 2.66, 2.67, 2.67, 2.74, 2.76]}, "next_atom_beyond_those_A": 3.08, "Voronoi_volume_A3": 16.9}, "nearest_atom_to_that_site_now_A": 2.25, "Mg_to_that_A": 3.09, "over_the_lowest_form_eV": {"r²SCAN": 1.37}}, {"form": "D", "Mg": {"height_A": 0.01, "neighbours_A": {"W": [2.72, 2.74, 2.77, 2.78, 2.97, 2.98, 3.08, 3.1, 3.11, 3.14, 3.14, 3.29, 3.33]}, "next_atom_beyond_those_A": 4.24, "Voronoi_volume_A3": 18.6, "from_the_nearest_W_site_A": 0.03, "Bader_charge_e": 1.55}, "emptiest_W_site_before_it_was_emptied": {"height_A": 1.23, "neighbours_A": {"W": [2.57, 2.66, 2.67, 2.67, 2.74, 2.76]}, "next_atom_beyond_those_A": 3.08, "Voronoi_volume_A3": 16.9}, "nearest_atom_to_that_site_now_A": 2.34, "Mg_to_that_A": 3.2, "over_the_lowest_form_eV": {"r²SCAN": 1.39}}, {"form": "E", "Mg": {"height_A": 1.28, "neighbours_A": {"W": [2.62, 2.69, 2.75, 2.76, 2.88, 2.96, 2.98, 3.05, 3.08, 3.25, 3.3]}, "next_atom_beyond_those_A": 3.56, "Voronoi_volume_A3": 18.9, "from_the_nearest_W_site_A": 0.22, "Bader_charge_e": 1.54}, "emptiest_W_site_before_it_was_emptied": {"height_A": 2.15, "neighbours_A": {"W": [2.67, 2.68, 2.73, 2.74, 2.76, 2.76, 2.77, 3.02, 3.14, 3.17, 3.17, 3.18, 3.19]}, "next_atom_beyond_those_A": 4.03, "Voronoi_volume_A3": 16.5}, "nearest_atom_to_that_site_now_A": 2.54, "Mg_to_that_A": 2.54, "over_the_lowest_form_eV": {"r²SCAN": 1.6}}, {"form": "F", "Mg": {"height_A": 1.19, "neighbours_A": {"W": [2.63, 2.72, 2.74, 2.75, 2.79, 2.81, 3.08, 3.1, 3.12, 3.17, 3.19, 3.34]}, "next_atom_beyond_those_A": 3.94, "Voronoi_volume_A3": 18.4, "from_the_nearest_W_site_A": 0.07, "Bader_charge_e": 1.54}, "emptiest_W_site_before_it_was_emptied": {"height_A": 0.0, "neighbours_A": {"W": [2.67, 2.67, 2.68, 2.68, 3.02, 3.02, 3.08, 3.08, 3.17, 3.17, 3.24, 3.24, 3.34, 3.34]}, "next_atom_beyond_those_A": 4.26, "Voronoi_volume_A3": 18.0}, "nearest_atom_to_that_site_now_A": 2.45, "Mg_to_that_A": 3.17, "over_the_lowest_form_eV": {"r²SCAN": 2.06}}], "lowest_form_over_the_lowest_state_of_Mg_here_eV": {"r²SCAN": 1.3, "PBEsol": 1.16, "RPBE": 1.03}, "main_hops": [{"hop": 1, "between_forms": ["one that isn't listed", "one that isn't listed"], "atoms_that_move_A": [["W", 1.22]], "W_at_the_top": {"height_A": 1.62, "neighbours_A": {"W": [2.67, 2.68, 2.7, 2.72, 2.8, 2.87, 2.88, 2.9, 3.03]}, "next_atom_beyond_those_A": 3.67, "Voronoi_volume_A3": 18.9, "Bader_charge_e": 0.01}, "top_over_the_lowest_form_eV": {"r²SCAN": 2.82}}, {"hop": 2, "between_forms": ["A", "one that isn't listed"], "atoms_that_move_A": [["W", 2.74], ["Mg", 1.21]], "Mg_at_the_top": {"height_A": 1.04, "neighbours_A": {"W": [2.78, 2.8, 2.81, 2.81, 2.82, 2.85, 2.96, 3.08, 3.13, 3.21, 3.24, 3.29, 3.61]}, "next_atom_beyond_those_A": 4.21, "Voronoi_volume_A3": 18.8, "Bader_charge_e": 1.55}, "top_over_the_lowest_form_eV": {"r²SCAN": 2.84}}, {"hop": 3, "between_forms": ["C", "B"], "atoms_that_move_A": [["Mg", 3.15]], "Mg_at_the_top": {"height_A": 0.93, "neighbours_A": {"W": [2.54, 2.56, 2.62, 2.73, 2.97]}, "next_atom_beyond_those_A": 3.31, "Voronoi_volume_A3": 21.2, "Bader_charge_e": 1.5}, "top_over_its_two_ends_eV": {"r²SCAN": [1.54, 1.56]}, "top_over_the_lowest_form_eV": {"r²SCAN": 2.91}}, {"hop": 4, "between_forms": ["E", "F"], "atoms_that_move_A": [["W", 2.6]], "W_at_the_top": {"height_A": 0.89, "neighbours_A": {"W": [2.59, 2.59, 2.83, 3.13, 3.15, 3.18], "Mg": [2.86]}, "next_atom_beyond_those_A": 3.33, "Voronoi_volume_A3": 21.5, "Bader_charge_e": -0.09}, "top_over_its_two_ends_eV": {"r²SCAN": [1.61, 1.15]}, "top_over_the_lowest_form_eV": {"r²SCAN": 3.21}}, {"hop": 5, "between_forms": ["D", "F"], "atoms_that_move_A": [["Mg", 3.14]], "Mg_at_the_top": {"height_A": 0.43, "neighbours_A": {"W": [2.53, 2.55, 2.72, 2.79, 3.02, 3.04]}, "next_atom_beyond_those_A": 3.34, "Voronoi_volume_A3": 21.6, "Bader_charge_e": 1.51}, "top_over_its_two_ends_eV": {"r²SCAN": [1.82, 1.15]}, "top_over_the_lowest_form_eV": {"r²SCAN": 3.21}}], "lowest_route_along_[001]": {"hops_in_a_repeat": 10, "repeat_A": {"[001]": 3.17, "[1-30]": 0.0}, "highest_hop": 3, "migration_barrier_eV": {"r²SCAN": 2.91, "PBEsol": 2.87, "RPBE": 2.79}}, "lowest_route_along_[1-30]": {"hops_in_a_repeat": 23, "repeat_A": {"[001]": 1.58, "[1-30]": 5.01}, "highest_hop": 5, "migration_barrier_eV": {"r²SCAN": 3.21, "PBEsol": 3.23, "RPBE": 3.11}}}, {"defect": "Mg as an interstitial, or on a site beside an interstitial W atom", "searched": {"PET-MAD": {"starts": 147, "forms": 53, "paths": 1107}, "r²SCAN": {"forms": 7, "paths": 8, "further_tops_looked_at": 71}}, "forms": [{"form": "A", "Mg": {"height_A": 0.0, "neighbours_A": {"W": [2.42, 2.42, 2.51, 2.51, 2.58, 2.58, 2.59, 2.59, 3.08]}, "next_atom_beyond_those_A": 3.74, "Voronoi_volume_A3": 13.3, "from_the_nearest_W_site_A": 2.07, "Bader_charge_e": 1.49}, "over_the_lowest_form_eV": {"r²SCAN": 0.0}}, {"form": "B", "Mg": {"height_A": 1.1, "neighbours_A": {"W": [2.7, 2.76, 2.78, 2.9, 2.95, 2.95, 3.08, 3.12, 3.2, 3.23, 3.26, 3.26, 3.39]}, "next_atom_beyond_those_A": 3.86, "Voronoi_volume_A3": 19.1, "from_the_nearest_W_site_A": 0.27, "Bader_charge_e": 1.57}, "W_atom_farthest_off_a_site": {"height_A": 0.0, "neighbours_A": {"W": [2.46, 2.47, 2.5, 2.51, 2.72, 2.73]}, "next_atom_beyond_those_A": 3.08, "Voronoi_volume_A3": 15.9, "from_the_nearest_W_site_A": 1.76}, "Mg_to_that_A": 3.08, "host_atoms_well_off_their_sites": 3, "over_the_lowest_form_eV": {"r²SCAN": 0.37}}, {"form": "C", "Mg": {"height_A": 1.15, "neighbours_A": {"W": [2.71, 2.73, 2.75, 2.76, 2.82, 2.88, 3.1, 3.1, 3.13, 3.21, 3.21, 3.36]}, "next_atom_beyond_those_A": 3.5, "Voronoi_volume_A3": 18.3, "from_the_nearest_W_site_A": 0.23, "Bader_charge_e": 1.56}, "W_atom_farthest_off_a_site": {"height_A": 0.03, "neighbours_A": {"W": [2.46, 2.47, 2.52, 2.53, 2.79, 2.84, 2.9, 2.95]}, "next_atom_beyond_those_A": 3.34, "Voronoi_volume_A3": 16.1, "from_the_nearest_W_site_A": 1.64}, "Mg_to_that_A": 3.84, "host_atoms_well_off_their_sites": 3, "over_the_lowest_form_eV": {"r²SCAN": 0.49}}, {"form": "D", "Mg": {"height_A": 1.32, "neighbours_A": {"W": [2.42, 2.43, 2.68, 2.72, 2.73, 2.73, 2.81, 2.82, 2.83]}, "next_atom_beyond_those_A": 3.27, "Voronoi_volume_A3": 15.3, "from_the_nearest_W_site_A": 0.81, "Bader_charge_e": 1.52}, "W_atom_farthest_off_a_site": {"height_A": 0.3, "neighbours_A": {"Mg": [2.42], "W": [2.45, 2.5, 2.57, 2.57, 2.69, 2.73, 2.81, 3.02]}, "next_atom_beyond_those_A": 3.41, "Voronoi_volume_A3": 14.3, "from_the_nearest_W_site_A": 1.68}, "Mg_to_that_A": 2.42, "host_atoms_well_off_their_sites": 1, "over_the_lowest_form_eV": {"r²SCAN": 0.51}}, {"form": "E", "Mg": {"height_A": 1.15, "neighbours_A": {"W": [2.57, 2.6, 2.7, 2.72, 2.77, 2.87, 2.98, 3.05, 3.19, 3.21]}, "next_atom_beyond_those_A": 3.26, "Voronoi_volume_A3": 17.4, "from_the_nearest_W_site_A": 0.28, "Bader_charge_e": 1.56}, "W_atom_farthest_off_a_site": {"height_A": 0.17, "neighbours_A": {"W": [2.38, 2.43, 2.49, 2.59, 2.72, 2.73, 2.76, 2.94], "Mg": [2.57]}, "next_atom_beyond_those_A": 3.51, "Voronoi_volume_A3": 14.0, "from_the_nearest_W_site_A": 1.84}, "Mg_to_that_A": 2.57, "host_atoms_well_off_their_sites": 1, "over_the_lowest_form_eV": {"r²SCAN": 0.73}}], "lowest_form_over_the_lowest_state_of_Mg_here_eV": {"r²SCAN": 2.4, "PBEsol": 2.42, "RPBE": 2.39}, "main_hops": [{"hop": 1, "between_forms": ["C", "D"], "atoms_that_move_A": [["W", 2.36], ["W", 2.35], ["W", 1.73], ["Mg", 1.01], ["W", 0.91]], "Mg_at_the_top": {"height_A": 1.4, "neighbours_A": {"W": [2.53, 2.54, 2.69, 2.74, 2.74, 2.79, 2.88, 2.88, 2.92, 3.05, 3.07]}, "next_atom_beyond_those_A": 3.43, "Voronoi_volume_A3": 15.8, "Bader_charge_e": 1.55}, "top_over_its_two_ends_eV": {"r²SCAN": [0.62, 0.59]}, "top_over_the_lowest_form_eV": {"r²SCAN": 1.1}}, {"hop": 2, "between_forms": ["C", "E"], "atoms_that_move_A": [["W", 2.07], ["W", 1.7], ["W", 0.93]], "W_at_the_top": {"height_A": 0.08, "neighbours_A": {"W": [2.46, 2.48, 2.55, 2.56, 2.58, 2.59, 2.81], "Mg": [2.67]}, "next_atom_beyond_those_A": 3.35, "Voronoi_volume_A3": 14.5, "Bader_charge_e": -0.59}, "top_over_its_two_ends_eV": {"r²SCAN": [0.67, 0.42]}, "top_over_the_lowest_form_eV": {"r²SCAN": 1.15}}, {"hop": 3, "between_forms": ["E", "B"], "atoms_that_move_A": [["W", 3.03], ["W", 1.98], ["W", 0.87], ["W", 0.85]], "W_at_the_top": {"height_A": 1.0, "neighbours_A": {"W": [2.53, 2.53, 2.55, 2.55, 2.67, 2.69], "Mg": [2.57]}, "next_atom_beyond_those_A": 3.17, "Voronoi_volume_A3": 15.5, "Bader_charge_e": -0.42}, "top_over_its_two_ends_eV": {"r²SCAN": [0.45, 0.81]}, "top_over_the_lowest_form_eV": {"r²SCAN": 1.18}}], "lowest_route_along_[001]": {"hops_in_a_repeat": 7, "repeat_A": {"[001]": 1.58, "[1-30]": 5.01}, "highest_hop": 3, "migration_barrier_eV": {"r²SCAN": 1.18, "PBEsol": 0.95, "RPBE": 0.85}}, "lowest_route_along_[1-30]": {"hops_in_a_repeat": 7, "repeat_A": {"[001]": 1.58, "[1-30]": 5.01}, "highest_hop": 3, "migration_barrier_eV": {"r²SCAN": 1.18, "PBEsol": 0.95, "RPBE": 0.85}}}], "result": {"in the perfect crystal": {"carried_in_r²SCAN_by": "Mg in place of W, with one W vacancy", "activation_energy_eV": {"r²SCAN": 5.32, "PBEsol": 5.04, "RPBE": 4.74}}, "along [001]": {"carried_in_r²SCAN_by": "Mg as an interstitial, or on a site beside an interstitial W atom", "activation_energy_eV": {"r²SCAN": 3.59, "PBEsol": 3.36, "RPBE": 3.23}}, "along [1-30]": {"carried_in_r²SCAN_by": "Mg as an interstitial, or on a site beside an interstitial W atom", "activation_energy_eV": {"r²SCAN": 3.59, "PBEsol": 3.36, "RPBE": 3.23}}, "segregation_energy_eV_negative_if_bound": {"r²SCAN": -0.28, "PBEsol": -0.23, "RPBE": -0.22}, "easiest_top_over_the_lowest_state_in_the_perfect_crystal_eV": {"r²SCAN": 3.3, "PBEsol": 3.13, "RPBE": 3.01}, "easiest_direction_less_the_perfect_crystal_eV": {"r²SCAN": -1.73, "PBEsol": -1.67, "RPBE": -1.5}, "agreement": "The methods agree on the sign. In r²SCAN, PBEsol and RPBE the activation energy is lower along the boundary. They span 0.23 eV, or 13% of the largest.", "with_the_segregation_energy_counted": {"about": "That difference plus the segregation energy is the change in the activation energy of the flux of Mg, while it's dilute and in equilibrium with the perfect crystal. A strongly bound one soon fills its sites, and then gains less.", "easiest_direction_less_the_perfect_crystal_eV": {"r²SCAN": -2.02, "PBEsol": -1.9, "RPBE": -1.73}, "agreement": "The methods agree on the sign. In r²SCAN, PBEsol and RPBE that flux has a lower activation energy along the boundary. They span 0.29 eV, or 14% of the largest."}, "second_code": "On the same structures and the relaxations' k-points, r²SCAN gives the easiest route a migration barrier of 1.21 eV in our DFT code and 1.19 eV in VASP, 1% apart.", "log10_rates": {"about": "The common logarithm of (kT/h) exp(−E/kT), per second, with that activation energy as E. The prefactor is assumed, and entropies and correlation are left out, so it may be off by a few powers of ten.", "at_100_C": {"easiest direction": {"r²SCAN": -35.6, "PBEsol": -32.5, "RPBE": -30.7, "spread": 4.9}, "perfect crystal": {"r²SCAN": -59.0, "PBEsol": -55.2, "RPBE": -51.1, "spread": 7.9}}, "at_400_C": {"easiest direction": {"r²SCAN": -13.7, "PBEsol": -12.0, "RPBE": -11.0, "spread": 2.7}, "perfect crystal": {"r²SCAN": -26.7, "PBEsol": -24.6, "RPBE": -22.3, "spread": 4.4}}}}, "structures": {"of": "Mg as an interstitial, or on a site beside an interstitial W atom, at the boundary, relaxed in r²SCAN", "cell_A": [[7.9225, 5.0106, 0.0], [-7.9225, 5.0106, 0.0], [0.0, 0.0, 26.6772]], "boundary_at_z_A": 13.34, "symbols": "W W W W W W W W W W W W W W W W W W W W W W W W W W W W W W W W W W W W W W W W W W W W W W W W W W W W W W W W W W W W W W W W W W W W W W W W W W W W W W W W W W W W W W W W W W W W W W W W W W W W W W W W W W W W W W W W W W W W W W W W W W W W W W W W W W Mg", "lowest_form_A": [[-1.58, 9.49, 0.0], [-1.21, 6.52, 1.23], [-1.96, 6.52, 25.45], [1.58, 9.49, 0.0], [1.96, 6.52, 1.23], [1.21, 6.52, 25.45], [3.17, 4.48, 0.0], [3.54, 1.51, 1.23], [2.8, 1.51, 25.45], [4.75, 9.49, 0.0], [5.13, 6.52, 1.23], [4.38, 6.52, 25.45], [7.92, 9.49, 0.0], [8.3, 6.52, 1.23], [7.55, 6.52, 25.45], [-2.88, 8.52, 2.13], [-2.88, 5.5, 3.15], [-1.3, 7.52, 4.16], [-2.89, 9.52, 5.14], [-2.89, 6.51, 6.13], [-1.31, 8.52, 7.14], [-4.49, 5.5, 8.12], [-2.9, 7.51, 9.12], [-1.32, 9.52, 10.14], [-1.34, 6.5, 11.16], [-2.81, 8.54, 12.09], [-3.09, 5.41, 13.33], [-3.27, 8.64, 14.77], [-1.83, 6.48, 15.51], [-1.8, 9.56, 16.59], [-3.42, 7.51, 17.58], [-1.85, 5.51, 18.54], [-1.86, 8.52, 19.54], [-3.45, 6.51, 20.55], [-0.28, 9.52, 21.54], [-1.88, 7.52, 22.52], [-3.46, 5.5, 23.53], [-3.46, 8.52, 24.54], [0.29, 8.52, 2.14], [0.29, 5.5, 3.15], [1.87, 7.52, 4.16], [0.28, 9.52, 5.14], [0.28, 6.51, 6.13], [1.86, 8.51, 7.14], [-1.33, 5.51, 8.12], [0.26, 7.5, 9.12], [1.84, 9.51, 10.14], [1.85, 6.51, 11.16], [0.3, 8.47, 12.07], [-0.02, 5.58, 13.33], [-0.3, 8.5, 14.59], [1.32, 6.5, 15.5], [1.32, 9.51, 16.55], [-0.26, 7.5, 17.55], [1.31, 5.5, 18.53], [1.31, 8.51, 19.54], [-0.28, 6.51, 20.54], [2.89, 9.52, 21.54], [1.29, 7.52, 22.52], [-0.3, 5.5, 23.53], [-0.29, 8.52, 24.54], [1.87, 3.51, 2.13], [1.88, 0.49, 3.15], [3.46, 2.51, 4.16], [1.86, 4.51, 5.14], [1.86, 1.5, 6.13], [3.44, 3.5, 7.14], [0.27, 0.49, 8.14], [1.84, 2.49, 9.1], [3.43, 4.51, 10.13], [3.42, 1.45, 11.02], [1.69, 3.63, 11.91], [1.51, 0.4, 13.35], [1.22, 3.54, 14.58], [2.91, 1.45, 15.66], [2.9, 4.52, 16.55], [1.32, 2.5, 17.56], [2.9, 0.49, 18.56], [2.89, 3.5, 19.54], [1.31, 1.5, 20.54], [4.47, 4.51, 21.54], [2.88, 2.51, 22.52], [1.29, 0.49, 23.53], [1.29, 3.51, 24.54], [3.46, 8.52, 2.13], [3.46, 5.5, 3.15], [5.04, 7.52, 4.16], [3.45, 9.52, 5.14], [3.45, 6.51, 6.14], [5.03, 8.51, 7.14], [1.85, 5.51, 8.13], [3.44, 7.5, 9.13], [5.01, 9.51, 10.13], [5.01, 6.49, 11.17], [3.49, 8.49, 12.08], [3.17, 5.45, 13.34], [2.85, 8.49, 14.59], [4.48, 6.52, 15.52], [4.5, 9.51, 16.54], [2.9, 7.5, 17.55], [4.48, 5.51, 18.54], [4.48, 8.52, 19.53], [2.89, 6.51, 20.54], [6.06, 9.52, 21.53], [4.46, 7.52, 22.52], [2.87, 5.5, 23.53], [2.88, 8.52, 24.54], [6.63, 8.52, 2.13], [6.63, 5.5, 3.15], [8.21, 7.52, 4.16], [6.62, 9.52, 5.14], [6.62, 6.51, 6.14], [8.19, 8.52, 7.14], [5.02, 5.5, 8.14], [6.6, 7.5, 9.13], [8.14, 9.55, 10.08], [8.17, 6.48, 11.17], [6.64, 8.5, 12.08], [6.36, 5.58, 13.35], [6.03, 8.47, 14.6], [7.68, 6.5, 15.52], [7.65, 9.52, 16.53], [6.07, 7.5, 17.56], [7.67, 5.51, 18.55], [7.65, 8.52, 19.54], [6.06, 6.51, 20.55], [9.22, 9.52, 21.54], [7.63, 7.52, 22.52], [6.04, 5.5, 23.53], [6.05, 8.52, 24.54], [-4.75, 7.38, 13.34]], "top_of_the_easiest_route_A": [[-1.58, 9.49, 0.0], [-1.21, 6.52, 1.23], [-1.96, 6.52, 25.45], [1.58, 9.49, 0.0], [1.96, 6.52, 1.23], [1.21, 6.52, 25.45], [3.17, 4.48, 0.0], [3.54, 1.51, 1.23], [2.8, 1.51, 25.45], [4.75, 9.49, 0.0], [5.13, 6.52, 1.23], [4.38, 6.52, 25.45], [7.92, 9.49, 0.0], [8.3, 6.52, 1.23], [7.55, 6.52, 25.45], [-2.87, 8.53, 2.13], [-2.86, 5.51, 3.14], [-1.27, 7.53, 4.15], [-2.85, 9.53, 5.13], [-2.85, 6.53, 6.13], [-1.26, 8.54, 7.12], [-4.43, 5.53, 8.11], [-2.84, 7.55, 9.14], [-1.2, 9.58, 10.07], [-1.25, 6.5, 11.09], [-3.1, 5.47, 13.24], [-2.68, 9.56, 14.34], [-1.94, 6.55, 15.45], [-1.88, 9.48, 16.75], [-3.5, 7.48, 17.53], [-1.91, 5.49, 18.54], [-1.91, 8.48, 19.58], [-3.49, 6.49, 20.54], [-0.31, 9.5, 21.56], [-1.9, 7.5, 22.53], [-3.48, 5.49, 23.53], [-3.47, 8.52, 24.55], [0.3, 8.53, 2.13], [0.31, 5.5, 3.14], [1.9, 7.53, 4.15], [0.32, 9.53, 5.13], [0.32, 6.53, 6.12], [1.91, 8.53, 7.13], [-1.27, 5.54, 8.1], [0.33, 7.53, 9.1], [1.93, 9.54, 10.12], [1.89, 6.53, 11.13], [0.37, 8.51, 12.07], [-0.05, 5.64, 13.32], [-0.25, 8.49, 14.64], [1.27, 6.45, 15.53], [1.25, 9.45, 16.61], [-0.32, 7.45, 17.57], [1.27, 5.47, 18.52], [1.26, 8.48, 19.56], [-0.32, 6.48, 20.55], [2.85, 9.5, 21.55], [1.27, 7.5, 22.53], [-0.31, 5.49, 23.54], [-0.3, 8.52, 24.55], [1.88, 3.52, 2.13], [1.9, 0.5, 3.14], [3.48, 2.52, 4.15], [1.9, 4.53, 5.13], [1.91, 1.52, 6.12], [3.5, 3.52, 7.12], [0.33, 0.52, 8.11], [1.92, 2.52, 9.08], [3.46, 4.56, 10.08], [3.47, 1.5, 11.13], [1.84, 3.6, 11.98], [1.72, 0.52, 13.27], [1.0, 3.41, 14.52], [2.74, 1.33, 15.66], [2.87, 4.43, 16.44], [1.23, 2.48, 17.56], [2.85, 0.46, 18.57], [2.84, 3.48, 19.53], [1.27, 1.48, 20.56], [4.44, 4.49, 21.55], [2.85, 2.5, 22.52], [1.27, 0.48, 23.54], [1.28, 3.51, 24.54], [3.47, 8.53, 2.13], [3.48, 5.51, 3.14], [5.07, 7.53, 4.15], [3.48, 9.53, 5.13], [3.49, 6.53, 6.12], [5.07, 8.54, 7.13], [1.91, 5.53, 8.12], [3.5, 7.54, 9.12], [5.05, 9.55, 10.12], [5.09, 6.51, 11.14], [3.52, 8.47, 12.08], [2.94, 5.61, 13.45], [2.82, 8.51, 14.59], [4.39, 6.56, 15.65], [4.45, 9.51, 16.56], [2.84, 7.47, 17.58], [4.41, 5.49, 18.58], [4.43, 8.5, 19.56], [2.84, 6.48, 20.55], [6.02, 9.51, 21.54], [4.43, 7.51, 22.53], [2.86, 5.49, 23.54], [2.86, 8.52, 24.55], [6.64, 8.53, 2.13], [6.65, 5.51, 3.14], [8.24, 7.53, 4.15], [6.65, 9.53, 5.13], [6.66, 6.53, 6.12], [8.25, 8.54, 7.12], [5.08, 5.53, 8.12], [6.65, 7.55, 9.1], [8.21, 9.58, 10.08], [8.3, 6.57, 11.02], [6.68, 8.58, 12.06], [6.91, 5.97, 13.07], [5.95, 8.46, 14.58], [7.56, 6.4, 15.61], [7.57, 9.51, 16.52], [6.01, 7.49, 17.6], [7.61, 5.48, 18.61], [7.6, 8.5, 19.54], [6.01, 6.49, 20.57], [9.19, 9.5, 21.54], [7.61, 7.51, 22.53], [6.02, 5.49, 23.54], [6.04, 8.52, 24.55], [-4.41, 7.78, 13.82], [-2.72, 8.58, 11.96]]}, "run_times": ["search for forms and paths on the learned potential PET-MAD, 28 runs (127 to 131 atoms): 2 to 3,265 s each on 8 vCPUs (AMD EPYC 9755).", "search for forms and paths on the learned potential PET-MAD, 2 runs (129 to 131 atoms): 2,893 to 6,742 s each on 16 vCPUs (AMD EPYC 9755, Intel Xeon Platinum 8488C).", "force constants on the learned potential PET-MAD, from which DFT's optimiser starts, 14 runs (129 to 131 atoms): 38 to 219 s each on 8 vCPUs (AMD EPYC 9755).", "r²SCAN relaxations of forms, paths and saddles in our DFT code, 27 runs (129 to 131 atoms): 10 to 233 s each on one H100.", "r²SCAN single point, with a search for lower electronic states, in our DFT code, 26 runs (127 to 131 atoms): 27 to 46 s each on one H100.", "PBEsol stresses of the perfect crystal, for its lattice, in our DFT code (1 atoms): 4 s on 16 vCPUs (AMD EPYC).", "PBEsol single point, with a search for lower electronic states, in our DFT code, 12 runs (127 to 131 atoms): 17 to 33 s each on one H100.", "RPBE stresses of the perfect crystal, for its lattice, in our DFT code (1 atoms): 5 s on 16 vCPUs (AMD EPYC).", "RPBE single point, with a search for lower electronic states, in our DFT code, 12 runs (127 to 131 atoms): 16 to 32 s each on one H100.", "r²SCAN single point, with a search for lower electronic states, in our DFT code, 2 runs (128 to 130 atoms): 241 to 493 s each on 16 vCPUs (AMD EPYC).", "PBEsol single point, with a search for lower electronic states, in our DFT code, 2 runs (128 to 130 atoms): 88 to 247 s each on 16 vCPUs (AMD EPYC).", "RPBE single point, with a search for lower electronic states, in our DFT code, 2 runs (128 to 130 atoms): 81 to 283 s each on 16 vCPUs (AMD EPYC).", "r²SCAN relaxations of forms, paths and saddles in our DFT code, 5 runs (127 to 128 atoms): 307 to 524 s each on 8 vCPUs (AMD EPYC 9755)."]}